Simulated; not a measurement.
{"formula": "YNiAl6", "space_group": "P4/mmm", "property": "optical response and colour of a metal", "method": {"name": "r²SCAN", "program": "dft", "known_error": "In our tests on 21 metals, its reflectance near 633 nm missed the measured one by 4 percentage points in the median, but by 19 to 28 in copper, TiN and AuAl₂, and in an earlier test by 38 in VN."}, "notes": ["The spectrum is that of independent particles, without local fields or spin–orbit coupling. The free electrons' damping isn't calculated, but taken as 0.1 eV. The transitions between bands are smeared by 0.1 eV, and their lifetimes, which would smooth peaks and dips, are left out.", "A reflectance is a flat surface's at normal incidence, and the colour is that of its mirror reflection in daylight. They and ε are means over polarisations. The film is free-standing and has that mean ε, and the sunlight is AM1.5G. The sphere is far smaller than the wavelength, and a value for a range is a mean over photon energy. The dip is the lowest clear local minimum from 390 to 750 nm, and its place is only rough.", "The lowest plasmon is taken as the first energy at which ε₁ rises through zero with an ε₂ under 2, or under 5 if that zero is sharp. The strongest peak of energy loss can lie far higher. Over 8 eV ε₁ often grazes zero, so the plasmon can be many eV wide, and another zero could have counted. Its energy hasn't been tested against measurement."], "structure": {"cell": {"a": 4.1, "c": 8.461}, "sites": [["Y", "1a", 0, 0, 0], ["Ni", "1b", 0, 0, 0.5], ["Al", "2h", 0.5, 0.5, 0.1463], ["Al", "4i", 0, 0.5, 0.3415]], "relaxed_in": "r²SCAN", "starting_structure": "a calculated one from the Alexandria database"}, "values": {"unscreened_plasma_energy_of_free_electrons_eV": 4.42, "least_unscreened_plasma_energy_over_polarisations_eV": 4.34, "polarisation_of_plasmon_and_onset": "none, as they are those of the mean ε", "lowest_plasmon_eV": 15.14, "interband_onset_eV": null, "reflectance_percent": {"450 nm": 58, "550 nm": 57, "633 nm": 57, "650 nm": 58}, "permittivity_at_633_nm": {"ε1": 1.4, "ε2": 26}, "dip_in_reflectance": {"wavelength_nm": 490, "reflectance_percent": 56}, "interband_ε2": {"0.5 eV": 39, "0.75 eV": 43, "1 eV": 39, "1.25 eV": 30, "1.5 eV": 29, "2 eV": 26, "3 eV": 23, "5 eV": 6.2}, "colour_CIELAB": {"L*": 80, "a*": 1, "b*": -1, "C*": 1}, "sunlight_absorbed_by_an_opaque_piece_percent": 40, "daylight_through_a_10_nm_film_percent": 17, "width_of_hyperbolic_range_eV": 0.0, "absorption_of_a_small_sphere_in_water_um2_per_um3": {"400 to 700 nm": 11, "700 to 1350 nm": 4.4}, "mean_interband_ε2_from_800_to_2500_nm": 36}, "ground_state": {"method": "r²SCAN", "program": "dft", "energy_above_hull_meV_per_atom": 50, "magnetic_order": "none"}, "notes_on_the_results": {"notes": ["The free electrons' plasma energy is 4.42 eV (4.3 across c and 4.6 along c). The mean ε₁ first rises through zero at 1.25 eV, but with an ε₂ of 31 that is too damped to count as a plasmon. The lowest zero that is sharp, or has little loss, is the plasmon at 15.14 eV.", "The mean ε₂ of the transitions between bands is already over 1 at 0.3 eV, the lowest energy that is looked at, so no onset is given. A clear window, in which it stays under 1 just above the plasmon, is looked for only where the plasmon lies under 5 eV.", "At 633 nm, by axis, ε is 3.7 + 26i across c and −3.3 + 26i along c. Depending on the polarisation, it reflects 56% across c and 60% along c, a contrast of 4 points.", "The absorption of a small sphere of it in water has no strong, clear peak between 0.5 and 5 eV, but rises to 64 μm² per μm³ by 5 eV. The sphere's plasmon needs ε₁ near −3.5 and a small ε₂.", "From 0.71 eV to 2.74 eV, ε₁ is negative for one polarisation and positive for another. But to count as hyperbolic it has to be larger in size than ε₂ in both, and no such range is 0.05 eV wide. Within that stretch it comes nearest at 1.31 eV, where ε is 5.1 + 29i across c and −5.5 + 33i along c."]}, "run_times": {"this_property": ["r²SCAN single point with independent-particle optics (8 atoms, 432 k-points, 77 bands, k·p interpolation between the k-points): 51 s on 4 vCPUs (AMD EPYC)."]}}